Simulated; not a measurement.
{"film": "amorphous In–Ga oxide (In:Ga = 1:5)", "defect": "one added H", "method": "Plane-wave PAW DFT in VASP 6.6.1, with the potentials In_d, Ga_d_GW, Zn, O and H, at 450 eV, in a periodic amorphous cell of about 72 metal atoms, made self-consistent at the one k-point (¼, ¼, ¼). Each run begins with a rough one in PBEsol, which in a charged cell gives a BRMIX warning, as it starts from neutral atoms. Every run is a single point at a structure that r²SCAN relaxed in our DFT code, in a cell that a learned potential had quenched. A defect's structure is a minimum from a search about one site. It needn't be the lowest there, nor its charge the stable one. The cell has one defect for about 100 O, and a uniform background cancels any charge. Its O are matched to the perfect film's by the least movement, which also names any vacant site, and a distance from the defect is from the nearest of that site and its H. r²SCAN and LAK are meta-GGAs, and HSE06 is a screened hybrid. A quadrupole coupling, as NMR sees it, is C_Q = eQV_zz/h, where V_zz is the largest principal value in size of the electric field gradient at the nucleus, with the atoms at rest and no spin. η is that tensor's asymmetry, from 0 to 1, and near 1 the sign of C_Q means little. Q is 2.85783 for ²H, −25.58 for ¹⁷O, 772 for ¹¹⁵In, 107 for ⁷¹Ga and 122 for ⁶⁷Zn, in mb (Pyykkö, Mol. Phys. 116, 1328, 2018), the last good to 8%. The cores are frozen, so their polarisation is left out. The atoms described are any H, any hydroxyl's O, the nearest metal to any H on metal and, where electrons are trapped, the nearby metal or pair of metals whose spheres gain most s electrons in r²SCAN. Beside an H, those must also match the metals that hold the electrons in our DFT code. If that leaves no O or no metal, the most changed one is added, which is that within 4 Å whose 1s level the defect moves most, up or down. In, Ga and Zn count as bonded to O within 2.65, 2.35 and 2.5 Å, and to H within 2.45, 2.2 and 2.25, and H to O within 1.3.", "film's_making": "The film is modelled by 8 cubic, periodic and stoichiometric cells of 180 atoms, with no surface and no hydrogen of their own. A learned potential cooled each from a melt, at 10 K/ps from 1,900 to 700 K, at no pressure. r²SCAN relaxed the cells to zero pressure, though a cube keeps a shear stress of about 1 GPa, and aged them: it put a vacancy (neutral, and +2) or a proton at each O, or a hydride beside each metal atom, relaxed, undid that and relaxed again, and kept any form that was over 0.04 eV lower with no O–O or metal–metal bond. A wider search can still find lower ones. A sputtered or ALD film isn't made so, and its structure may differ.", "known_errors": "Against PySCF's r²SCAN with all electrons in 11 small molecules, the gradients at In, Ga and Zn were on average 10 to 12% too small with the usual potentials, and 2 to 4% with semicore ones, which free the next s and p shells. With either they were about 4% too small at O, and 3% too large at H. In four cells of amorphous InGaZnO₄, semicore potentials raised In's by 10%, Ga's by 9% and Zn's by 4%. No value here is corrected for that. In five defects' cells with the usual potentials, a cutoff of 600 eV or four k-points moved an element's in r²SCAN by under 1% on average. No larger cell was tried, and no second code has repeated a film.", "lab_check": "Against seven measured couplings of Zn, Ga and O in crystalline oxides and hydroxides, r²SCAN's median miss was 20%, which misses our bar of 15%, LAK's 20% and HSE06's 18%. r²SCAN's were 20 to 26% too small at three Ga, 43% at the one Zn, and up to 17% too large at three O. With semicore potentials, which we tried afterwards, its median miss was 18%. We found none at In or H, or in a film.", "series": "Quadrupole couplings: added H atoms in amorphous In–Ga oxide (In:Ga = 1:5)", "cell": {"name": "cell 3, site 167", "atoms_with_no_defect": "In12 Ga60 O108", "side_Å": 13.06, "film's_density_g/cm³": 5.5}, "charge": "−1", "hydrogen_is": "H on metal", "atoms_within_4_Å_of_the_defect_or_described_below,_by_their_numbers_in_this_cell,_xyz_in_Å": "H 180: 0.00 0.00 0.00; Ga 56: 1.48 0.03 0.52; Ga 42: -2.09 -0.85 0.41; Ga 35: -0.94 1.28 -1.83; O 89: -0.95 -1.32 1.83; O 141: -0.10 -0.35 -2.48; O 166: -0.29 2.52 -0.51; O 167: -2.44 0.37 -0.97; O 81: 2.38 -1.01 -0.75; O 143: 2.15 1.71 0.66; O 106: 1.67 -0.44 2.29; Ga 64: 1.24 -1.61 -2.09; In 8: 0.37 2.83 1.41; O 157: 0.16 -2.94 -1.25; Ga 18: 0.75 -2.05 2.47; O 98: -2.62 -2.46 -0.40; O 163: 0.59 2.11 -2.89; O 101: -1.16 2.23 2.72; O 161: 1.55 -3.30 1.29; O 124: -3.41 -0.69 1.75", "about_this_form": ["This form came from a search for H on metal, which usually isn't the lowest at this charge: in r²SCAN a hydroxyl beside a metal–metal bond is often lower."], "nuclei": [{"nucleus": "²H of atom 180", "is": "an H on metal", "neighbours_(and_how_many_O_each_metal_has)": "Ga at 1.57 Å (3 O); nearest O at 2.44 and 2.50 Å", "C_Q_MHz": {"r²SCAN": 0.081, "LAK": 0.084, "HSE06": 0.082}, "η": {"r²SCAN": 0.09, "LAK": 0.09, "HSE06": 0.09}}, {"nucleus": "¹⁷O of atom 124", "is": "the most changed O within 4 Å", "neighbours_(and_how_many_O_each_metal_has)": "Ga at 1.82 Å (4 O), Ga at 1.89 Å (5 O), Ga at 1.89 Å (4 O)", "from_the_defect_Å": 3.89, "in_the_perfect_film": "Ga at 1.86 Å (4 O), Ga at 1.89 Å (4 O), Ga at 1.91 Å (4 O)", "moved_from_there_Å": 0.15, "in_the_perfect_film_in_r²SCAN": {"C_Q_MHz": 6.8, "η": 0.12}, "C_Q_MHz": {"r²SCAN": 5.75, "LAK": 5.37, "HSE06": 5.94}, "η": {"r²SCAN": 0.39, "LAK": 0.39, "HSE06": 0.4}}, {"nucleus": "⁷¹Ga of atom 56", "is": "the nearest metal to an H on metal", "neighbours": "O at 1.81, 1.84 and 1.87 Å; H at 1.57 Å; nearest metal Ga at 2.94 Å", "from_the_defect_Å": 1.57, "in_the_perfect_film": "O at 1.80, 1.83, 1.83 and 1.86 Å; nearest metal Ga at 3.05 Å", "moved_from_there_Å": 0.26, "in_the_perfect_film_in_r²SCAN": {"C_Q_MHz": 10.0, "η": 0.55}, "C_Q_MHz": {"r²SCAN": -15.6, "LAK": -15.5, "HSE06": -15.9}, "η": {"r²SCAN": 0.34, "LAK": 0.34, "HSE06": 0.34}}], "other_atoms_within_4_Å": {"columns": "the atom (and its neighbours), its distance from the defect in Å, C_Q in MHz in the perfect film in r²SCAN, the same here in r²SCAN, LAK and HSE06, and η here in r²SCAN", "rows": ["Ga 42 (4 O) 2.29 -14.3 -18.4 -18.7 -19.5 0.52", "Ga 35 (5 O) 2.42 21.8 20.5 20.7 20.9 0.27", "O 89 (Ga3, was Ga2) 2.45 -6.95 6.10 5.78 6.24 0.81", "O 141 (Ga3) 2.50 6.55 6.26 6.00 6.39 0.57", "O 166 (In2Ga2) 2.59 -3.03 -3.18 -2.99 -3.30 0.86", "O 167 (Ga3) 2.66 6.21 7.19 6.80 7.40 0.33", "O 81 (Ga3) 2.69 7.01 6.68 6.28 6.86 0.11", "O 143 (InGa2) 2.82 5.93 6.01 5.69 6.20 0.46", "O 106 (Ga3) 2.87 6.02 6.28 5.95 6.46 0.34", "Ga 64 (5 O) 2.92 14.7 15.9 16.0 16.4 0.47", "In 8 (6 O) 3.18 252 226 224 236 0.38", "O 157 (Ga3) 3.20 3.92 4.01 3.77 4.10 0.24", "Ga 18 (4 O) 3.30 13.2 15.4 15.5 15.7 0.76", "O 98 (Ga3) 3.61 6.71 6.33 5.97 6.54 0.17", "O 163 (Ga3) 3.62 4.99 4.99 4.61 5.20 0.64", "O 101 (In3) 3.71 4.34 4.15 3.84 4.35 0.32", "O 161 (Ga3) 3.87 7.27 6.57 6.23 6.78 0.52"]}, "run_times": ["r²SCAN ground state, with core levels and field gradients, in VASP, 2 runs (180 to 181 atoms): 642 to 864 s each on 16 vCPUs (Intel Xeon).", "LAK ground state, with core levels and field gradients, in VASP (181 atoms): 704 s on 16 vCPUs (Intel Xeon).", "HSE06 ground state, with core levels and field gradients, in VASP (181 atoms): 3,360 s on 16 vCPUs (Intel Xeon)."]}